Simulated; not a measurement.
{"formula": "RaPa2N4", "space_group": "Fd-3m", "property": "relaxed structure and formation energy", "method": {"name": "r²SCAN", "program": "dft", "known_error": "On compounds of Pa to Cm in our tests, with or without rVV10, it missed over 50 measured formation enthalpies by 0.07 to 0.08 eV per atom and 147 volumes by 2.2% on average."}, "notes": ["A learned potential took the relaxation's first steps, and DFT finished it. No distortion of lower symmetry was looked for, except any that an order of spins or orbitals brings, so the crystal may be unstable against one.", "The values with spin–orbit coupling rest on a further run, with no atom moved. All the others leave it out. With Pa to Cm we haven't tested the coupling's effect on the formation energy against measurement, and it can differ much between functionals and between programs.", "The hull is built from a list of measured and predicted phases of these elements, in the same method. Most of those were relaxed by a learned potential and then loosely by DFT, which in a few left the potential's cell as it was.", "In our tests the cohesive energies of Th to Cm missed by up to 1 eV per atom.", "The formation energy is relative to bcc Ra, tetragonal Pa and N₂ molecules.", "Our list of phases has no other structure of this formula, so none was compared.", "Nearly all the compounds of Ra from which the hull is built are copies of like elements' compounds, so a missing competing phase is likelier than usual.", "Few compounds of Pa have been made, so a missing competing phase is likelier than usual.", "Radium and protactinium have no stable isotopes, so this crystal is radioactive.", "The gap in r²SCAN is typically 20 to 30% too narrow, by our tests.", "With spin–orbit coupling a gap in r²SCAN is usually too narrow, so it needn't be nearer the real one than the gap without."], "values": {"formation_energy_eV_per_atom": -1.669, "energy_above_hull_meV_per_atom": 0, "cohesive_energy_eV_per_atom": 6.44, "band_gap_eV": 2.62, "gap_is_direct": true, "least_direct_gap_eV": 2.62, "density_g_per_cm3": 9.19, "volume_Å3_per_atom": 19.21, "magnetic_order": "none", "formation_energy_with_spin_orbit_eV_per_atom": -1.696, "band_gap_with_spin_orbit_eV": 2.31, "least_direct_gap_with_spin_orbit_eV": 2.31, "dimensions_of_bonding": 3, "is_polar": false, "nearest_neighbours_Å": {"Pa–N": 2.32, "Ra–N": 2.7}, "neighbours": {"Ra": "4 N at 2.70 Å [RaN₄ tetrahedron]", "Pa": "6 N at 2.32 Å and 6 Pa at 3.62 Å [PaN₆ octahedron, angles 75 to 105°]", "N": "3 Pa at 2.32 Å and 1 Ra at 2.70 Å"}, "lowest_mixture_of_other_formulas": [{"formula": "Pa7N12", "space_group": "R-3", "share_of_atoms": 0.775, "formation_energy_eV_per_atom": -1.9, "structure_is_by_analogy": true}, {"formula": "Ra2N", "space_group": "R-3m", "share_of_atoms": 0.204, "formation_energy_eV_per_atom": -0.375, "structure_is_by_analogy": true}, {"formula": "RaN2", "space_group": "C2/c", "share_of_atoms": 0.02, "formation_energy_eV_per_atom": -0.538, "structure_is_by_analogy": true}], "energy_above_that_mixture_meV_per_atom": -108}, "structure": {"origin_choice": 2, "cell": {"a": 10.246}, "sites": [["Ra", "8a", 0.125, 0.125, 0.125], ["Pa", "16d", 0.5, 0.5, 0.5], ["N", "32e", 0.2774, 0.2774, 0.2774]], "relaxed_in": "r²SCAN", "before_relaxation": {"source": "a guess, made by putting other elements into another crystal's structure, with its cell estimated from like compounds, by learned potentials and a fit to DFT's volumes", "space_group": "Fd-3m", "origin_choice": 2, "cell": {"a": 10.259}, "sites": [["Ra", "8a", 0.125, 0.125, 0.125], ["Pa", "16d", 0.5, 0.5, 0.5], ["N", "32e", 0.2758, 0.2758, 0.2758]]}}, "notes_on_the_results": {"notes": ["Through its 4 N, Ra shares corners with 12 Pa. Through its 6 N, Pa shares edges with 6 Pa, and corners with 6 Ra.", "The relaxed crystal is itself among the listed phases, one built by analogy with a form of BaPa₂N₄.", "No moments survive from a start with parallel spins.", "The band gap is direct, at Γ."]}, "run_times": {"relaxation_and_ground_state": ["The learned potential PET-MAD, first guess at the structure, which DFT may not use (14 atoms): 11 s on 4 vCPUs (AMD EPYC).", "r²SCAN single point, 3 runs (14 atoms): from 14 s (3×3×3 k-mesh) to 63 s (4×4×4 k-mesh, spin-polarised) on 4 vCPUs (Intel Xeon), summing to 95 s.", "r²SCAN relaxation (14 atoms, 4×4×4 k-mesh, 7 steps): 1.7 min on 4 vCPUs (Intel Xeon).", "r²SCAN single point with band energies, 2 runs (14 atoms, 4×4×4 k-mesh): 20 s (bands at 2 k-points) and 24 s (bands at 20 k-points) on 4 vCPUs (Intel Xeon).", "r²SCAN+SOC single point with band energies, 2 runs (14 atoms, 3×3×3 k-mesh): 50 s (bands at 7 k-points) and 60 s (with a search for the band edges over many further k-points) on 16 vCPUs.", "Together these used 46 vCPU-minutes."]}}